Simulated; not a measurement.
{"series": "On HfF₄(100), one Hf atom takes one hfac after another", "what_changes": "their number", "about": "These values are gathered from the members' own records, and the series may have further members that aren't given here. A pair of members is compared in the methods that have both. The methods disagree on it if two put it in opposite orders, each by more than any stated margin, and it's otherwise too close to tell if one is within that margin. Signs are counted likewise. A percentage is null where the mean size is within the margin. Agreement between methods doesn't show that they're right.", "quantities": [{"quantity": "the energy to take up the last ligand from its acid, in eV", "methods_and_checks": ["A model of a step in thermal atomic layer etching. Materials and reagents are varied systematically, so this pair needn't be a known or workable etch. Each value is the energy of its equation's right side less the left, so a large positive one is a very unfavourable step. What isn't in square brackets is a gas. Each gas is the one written molecule, though some would condense or form dimers, as those of Al and Ga do strongly. Plane-wave PAW DFT, with no zero-point terms. Learned potentials proposed the structures, r²SCAN+rVV10 converged them, and any other method is a single point on those. RPBE has no dispersion term, so can put a state that dispersion binds, as it does a large adsorbed molecule, far too high. This sort missed our check against the temperatures at which chlorosilanes and TiCl₄ begin to etch fluoride powders, which tests only an order. Over 17 cases, the energy of an atom's whole removal from one flat face in r²SCAN+rVV10 put 28 of 38 like pairs (74%) in the measured order, where the mark was 75% and chance gives 50%. Those cases rest on seven slabs, and no other ligand or sort of surface was tested. With two or more ligands on the atom, one search alone can miss a far lower form. "], "members": [{"member": "1", "note": "[surface] + Hhfac → [Hf with 1 hfac] + HF. hfac is hexafluoroacetylacetonate.", "r²SCAN+rVV10": -0.82, "HSE06-D3(BJ)": -0.67, "rev-vdW-DF2": -0.48, "RPBE": 0.56, "ωB97M-V": -0.87}, {"member": "2", "note": "[Hf with 1 hfac] + Hhfac → [Hf with 2 hfac] + HF. hfac is hexafluoroacetylacetonate. By a learned potential, the surface with 2 hfac on its Hf atom and 2 F fewer is metastable by about 0.3 eV. Its own record lists a doubt.", "r²SCAN+rVV10": -0.08, "HSE06-D3(BJ)": 0.13, "rev-vdW-DF2": 0.19, "RPBE": 1.44, "ωB97M-V": -0.16}, {"member": "3", "note": "[Hf with 2 hfac] + Hhfac → [Hf with 3 hfac] + HF. hfac is hexafluoroacetylacetonate. By a learned potential, the surface with 3 hfac on its Hf atom and 3 F fewer is metastable by about 1.4 eV. Its own record lists a doubt.", "r²SCAN+rVV10": 0.34, "HSE06-D3(BJ)": 0.79, "rev-vdW-DF2": 0.83, "RPBE": 2.77, "ωB97M-V": 0.33}, {"member": "4", "note": "[Hf with 3 hfac] + Hhfac → [Hf with 4 hfac] + HF. With 4 hfac, the Hf atom has moved 3.4 Å from its site, and is already partly removed. hfac is hexafluoroacetylacetonate. By a learned potential, the surface with 3 hfac on its Hf atom and 3 F fewer is metastable by about 1.4 eV. Its own record lists a doubt.", "r²SCAN+rVV10": 0.94, "HSE06-D3(BJ)": 1.15, "ωB97M-V": 0.85}]}, {"quantity": "the energy for the atom to leave with its ligands, in eV", "methods_and_checks": ["A model of a step in thermal atomic layer etching. Materials and reagents are varied systematically, so this pair needn't be a known or workable etch. Each value is the energy of its equation's right side less the left, so a large positive one is a very unfavourable step. What isn't in square brackets is a gas. Each gas is the one written molecule, though some would condense or form dimers, as those of Al and Ga do strongly. Plane-wave PAW DFT, with no zero-point terms. Learned potentials proposed the structures, r²SCAN+rVV10 converged them, and any other method is a single point on those. RPBE has no dispersion term, so can put a state that dispersion binds, as it does a large adsorbed molecule, far too high. This sort missed our check against the temperatures at which chlorosilanes and TiCl₄ begin to etch fluoride powders, which tests only an order. Over 17 cases, the energy of an atom's whole removal from one flat face in r²SCAN+rVV10 put 28 of 38 like pairs (74%) in the measured order, where the mark was 75% and chance gives 50%. Those cases rest on seven slabs, and no other ligand or sort of surface was tested. With two or more ligands on the atom, one search alone can miss a far lower form. "], "members": [{"member": "1", "note": "[Hf with 1 hfac] → [vacancy] + HfF₃(hfac).", "r²SCAN+rVV10": 4.33, "HSE06-D3(BJ)": 3.79, "rev-vdW-DF2": 3.16, "RPBE": 0.45, "ωB97M-V": 4.38}, {"member": "2", "note": "[Hf with 2 hfac] → [vacancy] + HfF₂(hfac)₂. By a learned potential, the surface with 2 hfac on its Hf atom and 2 F fewer is metastable by about 0.3 eV. Its own record lists a doubt.", "r²SCAN+rVV10": 4.02, "HSE06-D3(BJ)": 3.33, "rev-vdW-DF2": 2.69, "RPBE": -0.87, "ωB97M-V": 4.08}, {"member": "3", "note": "[Hf with 3 hfac] → [vacancy] + HfF(hfac)₃. By a learned potential, the surface with 3 hfac on its Hf atom and 3 F fewer is metastable by about 1.4 eV. Its own record lists a doubt.", "r²SCAN+rVV10": 3.6, "HSE06-D3(BJ)": 2.52, "rev-vdW-DF2": 1.89, "RPBE": -3.15, "ωB97M-V": 3.63}, {"member": "4", "note": "[Hf with 4 hfac] → [vacancy] + Hf(hfac)₄. With 4 hfac, the Hf atom has moved 3.4 Å from its site, and is already partly removed. By a learned potential, the surface with 4 hfac on its Hf atom and 4 F fewer is metastable by about 0.2 eV. Its own record lists a doubt.", "r²SCAN+rVV10": 2.54, "HSE06-D3(BJ)": 1.31, "rev-vdW-DF2": 1.04, "ωB97M-V": 2.57}]}, {"quantity": "the energy of the whole removal from this site, in eV", "methods_and_checks": ["A model of a step in thermal atomic layer etching. Materials and reagents are varied systematically, so this pair needn't be a known or workable etch. Each value is the energy of its equation's right side less the left, so a large positive one is a very unfavourable step. What isn't in square brackets is a gas. Each gas is the one written molecule, though some would condense or form dimers, as those of Al and Ga do strongly. Plane-wave PAW DFT, with no zero-point terms. Learned potentials proposed the structures, r²SCAN+rVV10 converged them, and any other method is a single point on those. RPBE has no dispersion term, so can put a state that dispersion binds, as it does a large adsorbed molecule, far too high. This sort missed our check against the temperatures at which chlorosilanes and TiCl₄ begin to etch fluoride powders, which tests only an order. Over 17 cases, the energy of an atom's whole removal from one flat face in r²SCAN+rVV10 put 28 of 38 like pairs (74%) in the measured order, where the mark was 75% and chance gives 50%. Those cases rest on seven slabs, and no other ligand or sort of surface was tested. With two or more ligands on the atom, one search alone can miss a far lower form. "], "members": [{"member": "1", "note": "[surface] + Hhfac → [vacancy] + HfF₃(hfac) + HF.", "r²SCAN+rVV10": 3.51, "HSE06-D3(BJ)": 3.11, "rev-vdW-DF2": 2.68, "RPBE": 1.01, "ωB97M-V": 3.51}, {"member": "2", "note": "[surface] + 2 Hhfac → [vacancy] + HfF₂(hfac)₂ + 2 HF. Its own record lists a doubt.", "r²SCAN+rVV10": 3.12, "HSE06-D3(BJ)": 2.78, "rev-vdW-DF2": 2.4, "RPBE": 1.13, "ωB97M-V": 3.05}, {"member": "3", "note": "[surface] + 3 Hhfac → [vacancy] + HfF(hfac)₃ + 3 HF. Its own record lists a doubt.", "r²SCAN+rVV10": 3.04, "HSE06-D3(BJ)": 2.77, "rev-vdW-DF2": 2.44, "RPBE": 1.63, "ωB97M-V": 2.92}, {"member": "4", "note": "[surface] + 4 Hhfac → [vacancy] + Hf(hfac)₄ + 4 HF. Its own record lists a doubt.", "r²SCAN+rVV10": 2.92, "HSE06-D3(BJ)": 2.7, "rev-vdW-DF2": 2.39, "RPBE": 2.11, "ωB97M-V": 2.71}], "agreement": {"margin": 0.03, "all methods but RPBE": {"on_each_member's_sign": {"agree": 4, "disagree": 0}, "on_each_pair's_order": {"agree": 4, "disagree": 1, "too_close_to_tell": 1}}, "all methods": {"on_each_member's_sign": {"agree": 4, "disagree": 0}, "on_each_pair's_order": {"agree": 0, "disagree": 6}}, "HSE06-D3(BJ) against r²SCAN+rVV10": {"on_each_member's_sign": {"agree": 4, "disagree": 0}, "on_each_pair's_order": {"agree": 5, "disagree": 0, "too_close_to_tell": 1}, "mean_difference": -0.307, "mean_absolute_difference_as_percent_of_the_mean_size": 9.8, "mean_absolute_difference_in_changes_between_members_as_percent_of_their_mean_size": 33.0}, "rev-vdW-DF2 against r²SCAN+rVV10": {"on_each_member's_sign": {"agree": 4, "disagree": 0}, "on_each_pair's_order": {"agree": 4, "disagree": 1, "too_close_to_tell": 1}, "mean_difference": -0.67, "mean_absolute_difference_as_percent_of_the_mean_size": 21.3, "mean_absolute_difference_in_changes_between_members_as_percent_of_their_mean_size": 55.1}, "ωB97M-V against r²SCAN+rVV10": {"on_each_member's_sign": {"agree": 4, "disagree": 0}, "on_each_pair's_order": {"agree": 6, "disagree": 0}, "mean_difference": -0.1, "mean_absolute_difference_as_percent_of_the_mean_size": 3.2, "mean_absolute_difference_in_changes_between_members_as_percent_of_their_mean_size": 36.8}, "RPBE against r²SCAN+rVV10": {"on_each_member's_sign": {"agree": 4, "disagree": 0}, "on_each_pair's_order": {"agree": 0, "disagree": 6}, "mean_difference": -1.68, "mean_absolute_difference_as_percent_of_the_mean_size": 53.3, "mean_absolute_difference_in_changes_between_members_as_percent_of_their_mean_size": 305.4}}}, {"quantity": "the energy of the whole removal from the bulk crystal, in eV", "methods_and_checks": ["A model of a step in thermal atomic layer etching. Materials and reagents are varied systematically, so this pair needn't be a known or workable etch. Each value is the energy of its equation's right side less the left, so a large positive one is a very unfavourable step. What isn't in square brackets is a gas. Each gas is the one written molecule, though some would condense or form dimers, as those of Al and Ga do strongly. Plane-wave PAW DFT, with no zero-point terms. Learned potentials proposed the structures, r²SCAN+rVV10 converged them, and any other method is a single point on those. RPBE has no dispersion term, so can put a state that dispersion binds, as it does a large adsorbed molecule, far too high. This sort missed our check against the temperatures at which chlorosilanes and TiCl₄ begin to etch fluoride powders, which tests only an order. Over 17 cases, the energy of an atom's whole removal from one flat face in r²SCAN+rVV10 put 28 of 38 like pairs (74%) in the measured order, where the mark was 75% and chance gives 50%. Those cases rest on seven slabs, and no other ligand or sort of surface was tested. With two or more ligands on the atom, one search alone can miss a far lower form. "], "members": [{"member": "1", "note": "[Hf's share of the crystal] + Hhfac → HfF₃(hfac) + HF.", "r²SCAN+rVV10": 2.59, "HSE06-D3(BJ)": 2.27, "rev-vdW-DF2": 1.96, "RPBE": 0.69, "ωB97M-V": 2.6}, {"member": "2", "note": "[Hf's share of the crystal] + 2 Hhfac → HfF₂(hfac)₂ + 2 HF. Its own record lists a doubt.", "r²SCAN+rVV10": 2.2, "HSE06-D3(BJ)": 1.94, "rev-vdW-DF2": 1.68, "ωB97M-V": 2.14}, {"member": "3", "note": "[Hf's share of the crystal] + 3 Hhfac → HfF(hfac)₃ + 3 HF. Its own record lists a doubt.", "r²SCAN+rVV10": 2.12, "HSE06-D3(BJ)": 1.92, "rev-vdW-DF2": 1.72, "RPBE": 1.31, "ωB97M-V": 2.01}, {"member": "4", "note": "[Hf's share of the crystal] + 4 Hhfac → Hf(hfac)₄ + 4 HF. Its own record lists a doubt.", "r²SCAN+rVV10": 2.0, "HSE06-D3(BJ)": 1.85, "rev-vdW-DF2": 1.68, "RPBE": 1.79, "ωB97M-V": 1.8}]}]}